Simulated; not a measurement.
{"formula": "YCd4O(BO3)3", "space_group": "Cm", "property": "band gap under pressure", "method": {"name": "r²SCAN, from cells of slightly less and more volume with the shape and atoms relaxed, at 0 K", "program": "dft", "known_error": "In our tests of r²SCAN on nine mostly stiff crystals without moments, the gap's dE/d ln V was on average 1.0 eV from the measured one and its dE/dP 7 meV per GPa, though a soft crystal's error per GPa can be many times that."}, "notes": ["The remaining notes are on the crystal's structure and ground state.", "The gap in r²SCAN is typically 20 to 30% too narrow, by our tests."], "caution": "Some of these results are doubtful; see the notes after them.", "values": {"gap_slope_with_pressure_meV_per_GPa": 32.1, "gap_slope_with_log_volume_eV": -4.06, "least_direct_gap_slope_with_log_volume_eV": -4.81, "hydrostatic_bulk_modulus_GPa": 127}, "structure": {"cell": {"a": 7.924, "b": 15.726, "c": 3.491, "beta": 99.99}, "sites": [["Y", "2a", 0.0006, 0, -0.0041], ["Cd", "4b", 0.1401, 0.3882, 0.3351], ["Cd", "4b", 0.2615, 0.184, 0.6337], ["B", "2a", 0.3693, 0, 0.7062], ["B", "4b", 0.4513, 0.3039, 0.0868], ["O", "2a", 0.195, 0, 0.5832], ["O", "2a", 0.8236, 0, 0.4231], ["O", "4b", 0.0879, 0.1417, 0.0681], ["O", "4b", 0.2901, 0.324, 0.8919], ["O", "4b", 0.4556, 0.0763, 0.7671], ["O", "4b", 0.476, 0.2323, 0.3129]], "relaxed_in": "r²SCAN", "starting_structure": "a measured one from the Crystallography Open Database"}, "ground_state": {"method": "r²SCAN", "program": "dft", "energy_above_hull_meV_per_atom": 5, "band_gap_eV": 2.66, "magnetic_order": "none"}, "notes_on_the_results": {"notes": ["With 2% less and more volume (steps of 0.02 in ln V), and the shape and atoms relaxed, the pressure changes by +2.67 and −2.40 GPa, which is a bulk modulus of 127 GPa. Each 1% of volume changes a by 0.31%, b by 0.38% and c by 0.35%, and the angles too.", "The r²SCAN gap changes by +80 meV when squeezed and by −82 meV when stretched, so dE/d ln V is −4.06 eV and dE/dP is 32.1 meV per GPa.", "The least direct gap changes by +97 meV when squeezed and by −95 meV when stretched, so its dE/d ln V is −4.81 eV and its dE/dP is 38.0 meV per GPa.", "A small strain leads to a lower energy, so the structure may be unstable, and these results are for it with its symmetry kept."]}, "run_times": {"this_property": ["r²SCAN relaxation in a fixed cell, 7 runs (18 atoms, 192 k-points): from 24 s (1 step) to 52 s (6 steps) on 16 vCPUs (AMD EPYC), summing to 4.7 min.", "r²SCAN single point with band energies, 3 runs (18 atoms, 48 k-points, bands at 51 k-points): 10 to 12 s each on 16 vCPUs (AMD EPYC), summing to 33 s.", "Together these used 84 vCPU-minutes."]}}